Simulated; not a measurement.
{"formula": "Ba2HoCu4O8", "space_group": "Cmmm", "property": "magnetic moments under pressure", "method": {"name": "r²SCAN, from cells of slightly less and more volume with the shape and atoms relaxed, at 0 K", "program": "our DFT code", "known_error": "In our tests of r²SCAN on three strongly magnetic metals, the net moment's fall with pressure was within 12% of the measured one in two of them, but three times too small in YFe₂, and in 29 crystals whose d ln m/d ln V was 1 or more, another meta-GGA found no magnetic order in half, and typically differed by a factor of two in the rest; none of those tests used our PAW files with 4f in the core."}, "notes": ["The remaining notes are on the crystal's structure and ground state.", "Ho is calculated as trivalent, with its 4f electrons held in the core, so their moment and levels are left out. Its PAW file is pslibrary's, regenerated with an added f projector that was set by agreement with VASP.", "Without a U, r²SCAN can turn an insulating oxide or halide with moments into a metal.", "r²SCAN can give a metal moments that are too large, or that the real one lacks, and can choose the wrong order."], "structure": {"cell": {"a": 3.849, "b": 27.079, "c": 3.847}, "sites": [["Ba", "4i", 0, 0.1349, 0], ["Ho", "2a", 0, 0, 0], ["Cu", "4j", 0, 0.2872, 0.5], ["Cu", "4j", 0, 0.4397, 0.5], ["O", "4i", 0, 0.4478, 0], ["O", "4j", 0, 0.0519, 0.5], ["O", "4j", 0, 0.2182, 0.5], ["O", "4j", 0, 0.3545, 0.5]], "relaxed_in": "r²SCAN", "starting_structure": "a calculated one from the Materials Project"}, "values": {"log_moment_slope_with_log_volume": 0.22, "hydrostatic_bulk_modulus_GPa": 111}, "ground_state": {"method": "r²SCAN", "program": "our DFT code", "energy_above_hull_meV_per_atom": 0, "magnetic_order_without_4f_moments": "antiferromagnetic"}, "notes_on_the_results": {"notes": ["With 2% less and more volume (steps of 0.02 in ln V), and the shape and atoms relaxed, in the same magnetic order, the pressure changes by +2.39 and −2.07 GPa, which is a bulk modulus of 111 GPa. Each 1% of volume changes a by 0.10%, b by 0.55% and c by 0.35%.", "The integral of the spin density's size, which is 0.09 μB per atom, changes by −0.28% when squeezed and by +0.58% when stretched, so d ln m/d ln V is 0.22."]}, "run_times": {"this_property": ["Our DFT code, r²SCAN relaxation in a fixed cell, 9 runs (30 atoms, 243 k-points, spin-polarised): from 2.6 min to 3.8 min (both of those: 4 steps) on 16 vCPUs (AMD EPYC), summing to 27 min."]}}